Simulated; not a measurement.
{"what": "the Si 2p and O 1s XPS lines at a defect", "defect": "a vacancy of O", "place": "0.1 Å into the Si₀.₅Ge₀.₅ from interface 2, strained Si₀.₅Ge₀.₅(001) under SiO₂", "stack": "SiO₂ on strained Si₀.₅Ge₀.₅(001)", "series": ["XPS lines: the O vacancy in a stack of SiO₂ on strained Si₀.₅Ge₀.₅(001), by its depth at interface 2, strained Si₀.₅Ge₀.₅(001) under SiO₂"], "model": "The clean cell has 208 atoms and is 10.9 × 10.9 Å in the plane. It repeats 18 Å of Si₀.₅Ge₀.₅ and 12 Å of amorphous SiO₂, with no vacuum. In the plane the Si₀.₅Ge₀.₅ has r²SCAN's lattice constant of Si (a = 5.444 Å). The alloy is ordered, but its atoms that bond to the film's anions are all Si, and so are those that bear H. Its band edges are those of a 16-atom cell, which in r²SCAN lay within 0.06 eV (about 10% of the gap) of the mean of six random 64-atom ones. The film is one small, fully bonded network of about 2.2 g/cm³, which stands in for the glass. The channel's atoms with one, two and three bonds to O number 2, 5 and 2 at interface 1, and 2, 5 and 0 at interface 2. The cell has the bonds of a model of SiO₂ on Si(001). That is one of 48 networks that were annealed by switching bonds under a model of springs, with six H atoms on chosen sorts of site. The learned potential PET-MAD relaxed the lowest, and r²SCAN chose among eight for a low energy, a clean gap, a small field in the channel and a usual density. The cell was aged until 47 anneals and pushes with PET-MAD proposed nothing that r²SCAN put 0.01 eV lower. r²SCAN then relaxed its atoms and its period. A real interface has many local structures, and this is only one. The disorder of so small a cell leaves a built-in field of about 0.5 V/nm in the film, in HSE06, which shifts its levels with depth.", "method": "XPS binding energies by ΔSCF in VASP 6.6.1, with plane waves to 420 eV and PAW potentials, in the screened hybrid HSE06, the meta-GGA r²SCAN and the GGA PBEsol, each self-consistent. A binding energy is the total energy with one core electron taken from one atom, less the ground state's, with the atoms held. The valence electrons relax about the hole. The hole is spherical and has no spin, and the other core electrons are frozen, so there are no multiplets, spin–orbit splittings, satellites or widths. The structures were relaxed beforehand in our DFT code's HSE06. The runs have the one k-point (¼, ¼, ¼). The electron leaves the cell, and the hole's periodic images are removed by this study's own solution of Komsa and Pasquarello's model, with the layers' calculated optical permittivities. That leaves a lone hole at its nearest interface, with the thick layer on each side going on for ever, and with any layer of under 8.5 Å between them as it is. No layer has free carriers. The defect has the lowest form that a search found near its site, from starts that were built by rule or proposed by learned potentials. It's named as it was built, and its bonds show what it became. Only a few of the added and near atoms have a hole. Most near ones were picked for a bond to an added atom or for the largest change of their potential in our DFT code, so they aren't typical. Each charge has the spin that a search for lower electronic states found in our DFT code, and keeps it with the hole. Of the charges that stayed at the defect, those given are up to three that HSE06 has lowest as the Fermi level crosses the gap of Si₀.₅Ge₀.₅, with the one at its top, and the neutral one of a bare O vacancy. None under −4 was tried, and those over +4 only for some impurities and added protons. The defect's own images are removed by that model too, with static permittivities, and its cell is lined up with the clean stack at the far atoms. The PAW files are Ge_d_GW, H, O and Si_GW. VASP's warning from BRMIX comes once, as a charged cell's run starts from neutral atoms' densities, and is harmless there. Where mixing didn't settle, a run went on by direct minimisation, and any error from FEXCP is that first try's.", "known_errors": "Against measurements, this study's HSE06 values (r²SCAN's at metals) were off on average by 0.32 eV (28.4%) in 55 shifts of atoms at interfaces or defects (with the right sign in 50 of the 51 of 0.3 eV or more), 0.33 eV (12.1%) in 16 shifts between layers (with the right sign in 16 of the 16 of 0.3 eV or more) and 0.42 eV (42% of a typical shift of 1 eV) in 38 lines counted from another element's or from a metal's Fermi level. Our marks are 25% with nine right signs in ten for each of the first two groups, and 0.5 eV for the third. By those, the first misses. Without GeO₂'s values, whose miss led us to change Ge's PAW file, the first group was 0.29 eV (26.6%) off, and the first misses. 49 more measured values have no calculated one. A measured peak's assignment to a bonding is itself often inferred, and some were measured on another shell, as Ga's and Ge's 3d. Of the shifts in the first two groups, Si's 36 were 0.20 eV (10.8%) off; O's 12 were 0.50 eV (32.1%) off. As a test of the frozen core, HSE06's shifts between gas molecules were set against all-electron ΔSCF in PySCF: Si 2p was, on average over 5 shifts, 0.26 eV (12%) too large; O 1s was, on average over 15 shifts, 0.02 eV (1%) off. In r²SCAN, a cell of twice the area moved six shifts in three clean stacks by up to 0.04 eV (4% of a shift of 1 eV), and a 4 × 4 mesh of k-points by up to 0.01. A shift between two layers includes this model's interface dipole. Its error can only be judged from the band offsets, which have the functional's own error too. In our DFT code's HSE06 its barrier for electrons from Si₀.₅Ge₀.₅ into amorphous SiO₂, as a mean over its interfaces, is 0.70 eV (23%) under one laboratory's measurement. Over this study's defects the size checks average 0.02, 0.03 and 0.07 eV at charges 0, ±1 and ±2 (about 9, 3 and 6% of the initial-state changes), though far-reaching forms have none. At ±3 and ±4, where few have one, the correction for the defect's images averages 0.4 eV (25%). No higher charge has one, so those are the least sure. ", "conventions": "A shift is positive where the binding energy is higher, and counts from a layer's mean line in the clean stack: Si 2p from that of the Si₀.₅Ge₀.₅ and O 1s from that of the amorphous SiO₂. A mean line is that of the layer's regular inner atoms, with their mean initial state and the mean screening of up to three of them. A shift's initial-state part is that of the core's Kohn–Sham level in the ground state, and its final-state part is the rest, which comes from how the hole is screened. Each binding energy is calculated as a difference from the same line in a gas, and put on an absolute scale by the measured Si 2p at 107.3 eV in SiH₄ (as given in Ozaki, arXiv:1607.05544, 2016) and O 1s at 539.9 eV in H₂O (as given in Huang, J. Chem. Theory Comput., 20, 7990, 2024). A shift uses no measured value. The valence edge of Si₀.₅Ge₀.₅ is its bulk's, at the layer's middle in the clean stack, in each functional's own bands, and a crystal's includes spin–orbit coupling. Its distance from this cell's last filled level is our DFT code's, with r²SCAN's for PBEsol. A measurement from the Fermi level is higher by that level's height over the edge. An IAO charge is an atom's charge in our DFT code's intrinsic atomic orbitals, in HSE06, without the hole. Atoms keep their numbers in the clean stack. A depth counts from the plane that divides two layers, which an interface's own atoms can lie on either side of. Both interfaces are strained Si₀.₅Ge₀.₅(001) under SiO₂. Added atoms follow the last. A change is an atom's binding energy with the defect, less its own in the clean stack. Places in Å count from the defect's centre, with z across the layers. A size check is what a cell of twice the area, relaxed again, would add to a line's initial-state part, going by the potential at that atom in our DFT code's HSE06. The values don't include it.", "mean_lines_of_the_clean_stack": [{"line": "Si 2p", "layer": "Si₀.₅Ge₀.₅", "inner_atoms": 36, "of_which_a_hole_counts_in_the_mean": 1, "shift_eV": "the zero", "Si 2p binding energy from the valence edge of Si₀.₅Ge₀.₅, eV": {"HSE06": 99.67, "r²SCAN": 99.78, "PBEsol": 100.07}, "standard_deviation_of_their_initial_state_shifts_in_PBEsol_eV": 0.07, "slope_of_the_layer's_initial_state_shifts_along_z_in_PBEsol_eV_per_nm": -0.03, "part of the line that is screening by the other layers, in the continuum model, eV": 0.02}, {"line": "Si 2p", "layer": "amorphous SiO₂", "inner_atoms": 17, "of_which_a_hole_counts_in_the_mean": 3, "shift_eV": {"HSE06": 4.2, "r²SCAN": 4.3, "PBEsol": 3.9}, "Si 2p binding energy from the valence edge of Si₀.₅Ge₀.₅, eV": {"HSE06": 103.86, "r²SCAN": 104.08, "PBEsol": 103.98}, "standard_deviation_of_their_initial_state_shifts_in_PBEsol_eV": 0.23, "slope_of_the_layer's_initial_state_shifts_along_z_in_PBEsol_eV_per_nm": 0.69, "part of the line that is screening by the other layers, in the continuum model, eV": -0.24}, {"line": "O 1s", "layer": "amorphous SiO₂", "inner_atoms": 28, "of_which_a_hole_counts_in_the_mean": 3, "shift_eV": "the zero", "O 1s binding energy from the valence edge of Si₀.₅Ge₀.₅, eV": {"HSE06": 532.85, "r²SCAN": 533.13, "PBEsol": 533.27}, "standard_deviation_of_their_initial_state_shifts_in_PBEsol_eV": 0.15, "slope_of_the_layer's_initial_state_shifts_along_z_in_PBEsol_eV_per_nm": 0.69, "part of the line that is screening by the other layers, in the continuum model, eV": -0.24}], "the_same_atoms_in_the_clean_stack": [{"atom": "Si3", "place": "0.6 Å into the Si₀.₅Ge₀.₅ from interface 2", "bonds_angstrom": {"O160": 1.648, "O205": 1.65, "Ge11": 2.372, "Si12": 2.387}, "iao_charge": 1.09, "Si 2p shift, eV": {"HSE06": 2.05, "r²SCAN": 2.08, "PBEsol": 1.84}, "parts_of_PBEsol's_shift_eV": {"initial_state": 1.2, "final_state": 0.64}}, {"atom": "Si4", "place": "0.6 Å into the Si₀.₅Ge₀.₅ from interface 2", "bonds_angstrom": {"O161": 1.639, "O205": 1.652, "Si10": 2.361, "Ge15": 2.4}, "iao_charge": 1.1, "Si 2p shift, eV": {"HSE06": 2.01, "r²SCAN": 2.04, "PBEsol": 1.81}, "parts_of_PBEsol's_shift_eV": {"initial_state": 1.15, "final_state": 0.66}}, {"atom": "O151", "place": "3.0 Å into the amorphous SiO₂ from interface 2", "bonds_angstrom": {"Si130": 1.619, "Si112": 1.637}, "bond_angles_degrees": [133], "iao_charge": -0.92, "O 1s shift, eV": {"HSE06": -0.2, "r²SCAN": -0.2, "PBEsol": -0.18}, "parts_of_PBEsol's_shift_eV": {"initial_state": -0.02, "final_state": -0.16}}], "with_the_defect": [{"charge": "0", "net_spin_moment_mu_B": 0, "Fermi levels at which our DFT code's HSE06 has it lowest of the charges that stayed at the defect, in eV over the valence edge of Si₀.₅Ge₀.₅ where that layer comes nearest, in a gap of 0.74 eV": [0.0, 0.74], "place": "0.2 Å into the Si₀.₅Ge₀.₅ from interface 2", "atoms_with_a_hole": [{"atom": "Si3", "which": "1.4 Å from the defect's centre", "place": "0.6 Å into the Si₀.₅Ge₀.₅ from interface 2", "bonds_angstrom": {"O160": 1.679, "Ge11": 2.398, "Si12": 2.406}, "bond_angles_degrees": [103, 106, 112], "iao_charge": 0.57, "Si 2p shift, eV": {"HSE06": 1.39, "r²SCAN": 1.35, "PBEsol": 1.19}, "parts_of_PBEsol's_shift_eV": {"initial_state": 1.09, "final_state": 0.1}, "change_eV": {"HSE06": -0.66, "r²SCAN": -0.73, "PBEsol": -0.65}, "parts_of_PBEsol's_change_eV": {"initial_state": -0.1, "final_state": -0.55}, "size_check_eV": 0.0}, {"atom": "Si4", "which": "1.4 Å from the defect's centre", "place": "0.6 Å into the Si₀.₅Ge₀.₅ from interface 2", "bonds_angstrom": {"O161": 1.667, "Si10": 2.385, "Ge15": 2.427}, "bond_angles_degrees": [105, 107, 109], "iao_charge": 0.58, "Si 2p shift, eV": {"HSE06": 1.35, "r²SCAN": 1.32, "PBEsol": 1.17}, "parts_of_PBEsol's_shift_eV": {"initial_state": 1.05, "final_state": 0.12}, "change_eV": {"HSE06": -0.66, "r²SCAN": -0.72, "PBEsol": -0.64}, "parts_of_PBEsol's_change_eV": {"initial_state": -0.1, "final_state": -0.54}, "size_check_eV": 0.0}, {"atom": "O151", "which": "3.1 Å from the defect's centre", "place": "2.9 Å into the amorphous SiO₂ from interface 2", "bonds_angstrom": {"Si130": 1.625, "Si112": 1.643}, "bond_angles_degrees": [132], "iao_charge": -0.92, "O 1s shift, eV": {"HSE06": -0.15, "r²SCAN": -0.16, "PBEsol": -0.16}, "parts_of_PBEsol's_shift_eV": {"initial_state": 0.08, "final_state": -0.24}, "change_eV": {"HSE06": 0.05, "r²SCAN": 0.03, "PBEsol": 0.02}, "parts_of_PBEsol's_change_eV": {"initial_state": 0.1, "final_state": -0.08}, "size_check_eV": 0.01}], "near_atoms_angstrom": {"Si4": [0.91, 0.98, 0.44], "Si3": [-1.02, -0.93, 0.4], "O161": [1.57, 1.78, -0.86], "O160": [-1.9, -1.53, -0.9], "O151": [-0.17, 0.08, -3.09], "Si12": [-0.03, -2.69, 1.71], "Si10": [-0.08, 2.64, 1.85], "Ge11": [-2.69, 0.07, 1.79], "Ge15": [2.71, 0.05, 1.78], "O167": [1.99, -1.5, -2.65], "Ge20": [1.35, -1.39, 3.2], "O175": [2.38, -2.92, -0.47], "O154": [-2.48, 2.88, -0.3], "Si19": [-1.39, 1.38, 3.31], "O199": [-2.35, 1.62, -2.62], "Si130": [1.13, -0.66, -3.74], "Si112": [-1.26, 1.13, -3.72]}, "PBEsol's initial-state changes of the near atoms' lines, with no hole, eV": {"Si4 2p": -0.1, "Si3 2p": -0.1, "O161 1s": 0.02, "O160 1s": 0.0, "O151 1s": 0.1, "Si12 2p": 0.06, "Si10 2p": 0.07, "Ge11 2p": 0.05, "Ge15 2p": 0.05, "O167 1s": 0.05, "Ge20 2p": -0.03, "O175 1s": -0.01, "O154 1s": 0.01, "Si19 2p": -0.05, "O199 1s": 0.05, "Si130 2p": 0.04, "Si112 2p": 0.06}}], "agreement_of_the_functionals_on_the_changes": {"margin": 0.1, "all methods": {"on_each_atom's_sign": {"agree": 2, "disagree": 0, "too_close_to_tell": 1}, "on_each_pair's_order": {"agree": 2, "disagree": 0, "too_close_to_tell": 1}}, "r²SCAN against HSE06": {"on_each_atom's_sign": {"agree": 2, "disagree": 0, "too_close_to_tell": 1}, "on_each_pair's_order": {"agree": 2, "disagree": 0, "too_close_to_tell": 1}, "mean_difference": -0.05, "mean_absolute_difference_as_percent_of_the_mean_size": 10.9, "mean_absolute_difference_in_changes_between_atoms_as_percent_of_their_mean_size": 7.0}, "PBEsol against HSE06": {"on_each_atom's_sign": {"agree": 2, "disagree": 0, "too_close_to_tell": 1}, "on_each_pair's_order": {"agree": 2, "disagree": 0, "too_close_to_tell": 1}, "mean_difference": 0.0, "mean_absolute_difference_as_percent_of_the_mean_size": 4.4, "mean_absolute_difference_in_changes_between_atoms_as_percent_of_their_mean_size": 7.0}}, "median minutes for one hole on 32 CPUs, with each functional starting from the last one's orbitals": {"PBEsol": 4.1, "r²SCAN": 4.2, "HSE06": 26.4}, "run_times": ["single points of the ground state in VASP, in PBEsol, then r²SCAN, then HSE06, 2 runs (207 to 208 atoms): 1,834 to 4,226 s each on 32 vCPUs (AMD EPYC, Intel Xeon).", "single points with a core hole in VASP, in PBEsol, then r²SCAN, then HSE06, 13 runs (207 to 208 atoms): 1,587 to 2,928 s each on 32 vCPUs (AMD EPYC, Intel Xeon)."]}